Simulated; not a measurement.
{"formula": "V2SiTe4", "space_group": "P2_1/c", "property": "refractive index and optical absorption", "method": {"name": "r²SCAN+rVV10 by independent particles, moved to HSE06's gap, without excitons, local fields, phonons or spin–orbit coupling", "program": "dft", "known_error": "We have no test on magnets, and in our tests on 54 other crystals with direct gaps over 1.2 eV, it missed the refractive index measured below the gap by 3% on average."}, "notes": ["In a magnet one shift for all transitions is crude, and those within an ion's own shell, which colour many such crystals, are missing. Local fields would lower the index and the absorption most for light polarised perpendicular to its layers. In our tests on four layered semiconductors, that index less the one within the layers was 0.2 to 0.6 too high, so a large birefringence may be half the real one, and a small one many times too small or of the wrong sign. If p, d or f levels of Te form a band edge, spin–orbit coupling mixes them, which can brighten a weak or forbidden transition, though not one that parity forbids.", "HSE06 can open a false gap in a magnetic chalcogenide, pnictide or intermetallic compound of V, Cr, Fe, Co or Ni that is really a metal, or make a real gap far too wide: in one of our tests three times the measured one.", "The onsets share the error of HSE06's gap. In our tests on 44 magnetic insulators of 3d metals, HSE06 missed the measured gap, mostly an edge of absorption, by 0.7 eV on average, and was usually too wide.", "Coordinates of k are in the reciprocal axes of the conventional cell.", "The remaining notes are on the crystal's structure and ground state.", "Without a U, the gap in r²SCAN+rVV10 of a compound with moments on an open d shell can be several times too narrow.", "r²SCAN+rVV10 can choose the wrong magnetic order, or give one to a crystal that really has none."], "values": {"refractive_index_at_long_wavelengths": 3.91, "electronic_permittivity": 15.3, "refractive_index_at_589_nm": 4.3, "refractive_index_at_589_nm_by_polarisation": {"nearly perpendicular to the ab plane": 3.89, "at 7° from a": 4.61, "along b": 4.53}, "birefringence_at_long_wavelengths": 0.932, "birefringence_at_589_nm": 0.723, "abbe_number": null, "onset_of_direct_absorption_at_1_per_μm_eV": 1.38, "onset_above_band_gap_eV": 0.18, "onset_of_direct_absorption_at_10_per_μm_eV": 1.48, "direct_absorption_at_589_nm_per_μm": 30, "efficiency_of_an_ideal_solar_cell_0.5_μm_thick_by_direct_absorption_percent": 28.6}, "structure": {"cell": {"a": 6.24, "b": 7.646, "c": 14.898, "beta": 106.96}, "sites": [["V", "4e", 0.1486, 0.0343, 0.2498], ["V", "4e", 0.3517, 0.7156, 0.2501], ["Si", "4e", 0.2499, 0.1251, 0.7503], ["Te", "4e", 0.0614, 0.2394, 0.8774], ["Te", "4e", 0.1155, 0.7378, 0.8772], ["Te", "4e", 0.3846, 0.5118, 0.6226], ["Te", "4e", 0.4379, 0.0115, 0.6229]], "relaxed_in": "r²SCAN+rVV10", "starting_structure": "a guess, made by putting other elements into another crystal's structure, and relaxing or resizing it with learned potentials"}, "ground_state": {"method": "r²SCAN+rVV10", "program": "dft", "energy_above_hull_meV_per_atom": 67, "magnetic_order": "ferrimagnetic"}, "notes_on_the_results": {"notes": ["Every transition is moved up by 0.35 eV, which makes the least direct gap 1.26 eV, as in HSE06. The band gap in HSE06 is 1.20 eV, and without phonons nothing is absorbed between the two.", "The transition across r²SCAN+rVV10's least direct gap, at a point near k = (0.3, 0, −0.44), is weak: its Kane energy 2|p|²/m is 0.02 eV, as a mean over polarisations. The first transition at that point whose mean Kane energy is 1 eV or more lies 1.21 eV higher.", "The polarisations' onsets lie close together: their spread, from where one reaches 1 per μm to where all do, is 0.02 eV.", "Up to 8 eV, the mean ε₂, smoothed by 0.1 eV, has peaks of 14 at 1.8 eV and 16 at 3.1 eV.", "Light of 589 nm lies above the direct gap, so the index there is the real part of a complex one, which we haven't tested and which can change fast with the wavelength. The mean index doesn't rise from 656 nm to 486, where it is 4.03 and 3.95, so it has no Abbe number.", "Sunlight (AM1.5G) offers 40.0 mA/cm² above the band gap of 1.20 eV, of which a film 500 nm thick on a mirror, with no reflection at its front, absorbs 34.4 by direct transitions. With only the radiative loss of a perfect absorber with that gap, a film's efficiency would be 28.6%.", "The remaining notes are on the crystal's structure and ground state.", "Its opposed V moments are equal, as in an antiferromagnet, and it counts as ferrimagnetic only because no symmetry relates their sites."]}, "run_times": {"this_property": ["HSE06 single point with band energies (28 atoms, 18 k-points, bands at 8 k-points, spin-polarised): 86 s on 32 vCPUs (AMD EPYC).", "PBEsol+U single point, 2 runs (28 atoms, 4 k-points, spin-polarised): 10 to 16 s each on 4 vCPUs (AMD EPYC).", "PBEsol+U search for the lowest filling of the orbitals (28 atoms, 4 k-points, spin-polarised, light settings): 25 s on 4 vCPUs (AMD EPYC).", "HSE06 single point (28 atoms, 18 k-points, spin-polarised): 71 s on 32 vCPUs (AMD EPYC).", "r²SCAN+rVV10 single point with independent-particle optics (28 atoms, 60 k-points, 30-point k-mesh for the optics, 352 bands, k·p interpolation between the k-points, spin-polarised): 2.3 min on 16 vCPUs (AMD EPYC).", "r²SCAN+rVV10 single point with independent-particle optics (28 atoms, 60 k-points, 1 k-point for the optics, 81 empty bands, spin-polarised): 2.6 min on 16 vCPUs (AMD EPYC).", "Together these used 2.8 vCPU-hours."]}}